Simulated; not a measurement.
{"formula": "FeNiCu2", "space_group": "R3m", "property": "orbital make-up of the electronic states", "method": {"name": "r²SCAN, with Löwdin's projections of the states", "program": "our DFT code", "known_error": "In our tests on 61 crystals, our DFT code and VASP agreed within 0.05 eV on a centre and 1 point on a share nine times in ten, but another choice of orbitals often changes a share by 10 to 60% of itself, and typically moves a centre by 0.1 eV, or by 0.3 for an early metal's d and 0.7 for a metal's p."}, "notes": ["Our DFT code projects the states on free atoms' orbitals, made orthogonal by Löwdin's method, and our own script averages over energy, so counts and shares are approximate.", "A shell's centre is the mean energy of the middle 80% of its filled states, over all its element's atoms, and its marks are the means around their 10% and 90% points. Its count includes its share of the bonds, so a formally empty shell has one too.", "Energies are from the Fermi level, and states are counted down to −12 eV. A shell may have gaps between its marks, so its centre is a mean and needn't be a level. Weight in a distant band can pull a mark far out, and the centre too.", "Densities of states are of both spins, and are converged to about 5%, except beside narrow peaks and in dips. Those at the Fermi level are averaged over about 0.1 eV, so beside a steep edge they take in its tail.", "The rest of the states lies in shells that aren't named, such as most elements' outer s, or in no orbital, as between the atoms. Most metals' empty p shells aren't projected on, so their neighbours' counts and shares take in part of that weight.", "The remaining notes are on the crystal's structure and ground state.", "r²SCAN puts the magnetic metals Cr, Fe and Co too low in energy beside many of their compounds, so one that has been made can seem unstable, most of all where that element is among its competing phases.", "r²SCAN can give a metal moments that are too large, or that the real one lacks, and can choose the wrong order."], "caution": "The crystal's structure or ground state is in some doubt; see the notes after the results.", "structure": {"cell": {"a": 2.515, "c": 24.843}, "sites": [["Fe", "3a", 0, 0, 0], ["Ni", "3a", 0, 0, 0.2526], ["Cu", "3a", 0, 0, 0.5028], ["Cu", "3a", 0, 0, 0.7526]], "relaxed_in": "r²SCAN", "starting_structure": "a calculated one from the Alexandria database"}, "values": {"filled_shells": {"Fe 3d": {"electrons_per_atom": 6.7, "centre_eV": -2.89, "lower_mark_eV": -5.0, "upper_mark_eV": -0.8}, "Ni 3d": {"electrons_per_atom": 8.8, "centre_eV": -2.17, "lower_mark_eV": -4.1, "upper_mark_eV": -0.8}, "Cu 3d": {"electrons_per_atom": 9.8, "centre_eV": -3.09, "lower_mark_eV": -4.6, "upper_mark_eV": -1.7}}, "states_at_the_fermi_level_per_eV_per_atom": 0.56, "mean_states_per_eV_per_atom_in_ranges_from_the_fermi_level": {"−1.5 to 0 eV": 1.09, "−0.3 to 0 eV": 0.57, "0 to 0.3 eV": 0.54, "0 to 1.5 eV": 0.54}, "shares_at_the_fermi_level_percent": {"Fe 3d": 33, "Ni 3d": 31, "Cu 3d": 10, "the rest": 26}, "states_at_the_fermi_level_per_eV_per_atom_of_its_element": {"Fe 3d": 0.74, "Ni 3d": 0.7, "Cu 3d": 0.11}}, "ground_state": {"method": "r²SCAN", "program": "our DFT code", "energy_above_hull_meV_per_atom": 94, "magnetic_order": "antiferromagnetic", "kind_of_order_is_decided_in_this_method": false}, "notes_on_the_results": {"notes": ["Within 1.5 eV of the Fermi level the density of states, per eV and atom and averaged over about 0.1 eV, is highest (2.20) at −1.30 eV. Within 1.5 eV of the Fermi level it is lowest (0.40) at +1.45 eV.", "The remaining notes are on the crystal's structure and ground state.", "The magnetic order is undecided, since the lowest states are too close to rank with confidence."]}, "run_times": {"this_property": ["Our DFT code, r²SCAN single point with density of states (8 atoms, 16×16×16 k-mesh, 30×30×30 k-mesh for the density of states, spin-polarised): 12 min on 16 vCPUs (Intel Xeon)."]}}